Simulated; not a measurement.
{"formula": "LaCuOS", "space_group": "P4/nmm", "property": "the gap, split-off energies, and Rashba and valley splittings of an insulator", "method": {"name": "a study of the band edges with spin–orbit coupling, starting from the crystal as relaxed in r²SCAN", "program": "dft", "settings": {"functional": "r2SCAN"}, "run_in": "r²SCAN with spin–orbit coupling", "as_run": ["The DFT code calculated the crystal again in r²SCAN with spin–orbit coupling, self-consistently and with no atom moved."], "in_general": "The DFT code finds the band edges self-consistently with spin–orbit coupling, on the ground state's structure. A Rashba or other linear coefficient is half the slope at which the spins' branches part, from where time reversal joins them. In r²SCAN, split-off energies lie typically 5% under the measurements in Carrier and Wei (arXiv:cond-mat/0403409). One giant Rashba splitting matches Sakano's photoemission (arXiv:1205.3005). The gaps are too narrow. The DFT code gives the levels and spins. Our own scripts take their differences and slopes, and take the crystal field out of a split-off energy by Hopfield's model."}, "notes": ["The DFT code calculated the crystal again in r²SCAN with spin–orbit coupling, self-consistently and with no atom moved.", "The crystal has an inversion, which with time reversal keeps every level twofold, so no band's spins are split."], "structure": {"origin_choice": 2, "cell": {"a": 3.98, "c": 8.536}, "sites": [["La", "2c", 0.25, 0.25, 0.3515], ["Cu", "2a", 0.75, 0.25, 0], ["O", "2b", 0.75, 0.25, 0.5], ["S", "2c", 0.25, 0.25, 0.8419]], "relaxed_in": "r²SCAN", "starting_structure": "a measured one from the Crystallography Open Database"}, "values": {"band_gap_with_spin–orbit_coupling_in_r²SCAN_in_eV": 1.93, "split-off_energy_of_the_valence_edge_in_r²SCAN_in_eV": null, "spin_splitting_at_the_valence_edge_in_r²SCAN_in_meV": 0, "linear_coefficient_of_the_valence_edge's_spin_splitting_in_r²SCAN_in_eV_Å": 0, "share_of_Rashba's_pattern_in_the_valence_edge's_spins_in_r²SCAN_in_%": 0, "share_of_the_valence_edge's_spins_on_one_axis_in_r²SCAN_in_%": null, "overall_share_of_the_valence_edge's_spins_on_one_axis_in_r²SCAN_in_%": null, "split-off_energy_of_the_conduction_edge_in_r²SCAN_in_eV": null, "spin_splitting_at_the_conduction_edge_in_r²SCAN_in_meV": 0, "linear_coefficient_of_the_conduction_edge's_spin_splitting_in_r²SCAN_in_eV_Å": 0, "share_of_Rashba's_pattern_in_the_conduction_edge's_spins_in_r²SCAN_in_%": 0, "share_of_the_conduction_edge's_spins_on_one_axis_in_r²SCAN_in_%": null, "overall_share_of_the_conduction_edge's_spins_on_one_axis_in_r²SCAN_in_%": null, "valley_splitting_of_the_valence_edge_in_r²SCAN_in_meV": 0}, "notes_on_the_results": {"notes": ["Band gap with the coupling: 1.93 eV, direct, at Γ, against 1.93 eV without it.", "Without the coupling, neither edge is a threefold level that lies clear of the other bands, so no split-off energy is given."]}, "run_times": {"this_calculation": ["r²SCAN+SOC single point with band energies (8 atoms, 64 k-points, with a search for the band edges over many further k-points): 8 s on 16 vCPUs (AMD EPYC)."]}}